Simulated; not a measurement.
{"formula": "Sr3GeH2", "space_group": "Cmcm", "property": "spin–orbit splittings at the band edges", "method": {"name": "r²SCAN with spin–orbit coupling", "program": "dft", "known_error": "In our tests on 11 semiconductors with no atom heavier than tellurium, r²SCAN's split-off energies were typically 5% under the measured ones (in Carrier and Wei, arXiv:cond-mat/0403409), while its gaps are usually too narrow, and its spin splittings have had only one test against measurement (Sakano et al., arXiv:1205.3005)."}, "notes": ["The bands, and so the gap, were made self-consistent with spin–orbit coupling, with no atom moved.", "The crystal has an inversion, which with time reversal keeps every level twofold, so no band's spins are split."], "caution": "The crystal's structure or ground state is in some doubt; see the notes after the results.", "structure": {"cell": {"a": 9.344, "b": 12.366, "c": 5.205}, "sites": [["Sr", "4c", 0, 0.1109, 0.25], ["Sr", "8g", 0.1983, 0.3785, 0.25], ["Ge", "4c", 0, 0.7091, 0.25], ["H", "8e", 0.1587, 0, 0]], "relaxed_in": "r²SCAN+rVV10", "starting_structure": "a calculated one from the Alexandria database"}, "values": {"r²SCAN_gap_without_the_coupling_eV": 0.62, "r²SCAN_gap_with_the_coupling_eV": 0.61, "valence_top_at": "Γ", "conduction_bottom_at": "Γ", "valence_spin_splitting_meV": 0, "valence_spin_splitting_coefficient_α_eV_Å": 0, "conduction_spin_splitting_meV": 0, "conduction_spin_splitting_coefficient_α_eV_Å": 0}, "ground_state": {"method": "r²SCAN+rVV10", "program": "dft", "energy_above_hull_meV_per_atom": 53, "magnetic_order": "none"}, "notes_on_the_results": {"notes": ["Without the coupling, the valence edge at Γ has three levels within 235 meV. With it, the second pair of levels there lies 115 meV lower than the first, and the third 247 meV lower. The closest fit to one threefold level has a split-off energy of 65 meV. That doesn't count as a value, since unrelated levels can fit an energy so far under their spread by chance.", "Without the coupling, the conduction edge isn't a threefold level that lies clear of the other bands, so it gets no split-off energy.", "The remaining notes are on the crystal's structure and ground state.", "At its size, the gap in r²SCAN+rVV10 is typically 20 to 40% too narrow, by our tests, and can be under half the real one."]}, "run_times": {"this_property": ["r²SCAN single point, 2 runs (12 atoms): 7 s (32 k-points) and 17 s (120 k-points) on 4 vCPUs (Intel Xeon).", "r²SCAN single point with band energies (12 atoms, 80 k-points, bands at 91 k-points): 11 s on 16 vCPUs (Intel Xeon).", "r²SCAN single point with band energies (12 atoms, 80 k-points, bands at 4 k-points): 12 s on 4 vCPUs (Intel Xeon).", "r²SCAN+SOC single point with band energies (12 atoms, 54 k-points, with a search for the band edges over many further k-points): 17 s on 16 vCPUs (Intel Xeon).", "Together these used 9.9 vCPU-minutes."]}}